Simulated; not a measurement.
{"formula": "Sc3NiPd2", "space_group": "P4/mmm", "property": "optical response and colour of a metal", "method": {"name": "r²SCAN", "program": "dft", "known_error": "In our tests on 21 metals, its reflectance near 633 nm missed the measured one by 4 percentage points in the median, but by 19 to 28 in copper, TiN and AuAl₂, and in an earlier test by 38 in VN."}, "notes": ["The spectrum is that of independent particles, without local fields or spin–orbit coupling. The free electrons' damping isn't calculated, but taken as 0.1 eV. The transitions between bands are smeared by 0.1 eV, and their lifetimes, which would smooth peaks and dips, are left out.", "A reflectance is a flat surface's at normal incidence, and the colour is that of its mirror reflection in daylight. They and ε are means over polarisations. The film is free-standing and has that mean ε, and the sunlight is AM1.5G. The sphere is far smaller than the wavelength, and a value for a range is a mean over photon energy. The dip is the lowest clear local minimum from 390 to 750 nm, and its place is only rough.", "The lowest plasmon is taken as the first energy at which ε₁ rises through zero with an ε₂ under 2, or under 5 if that zero is sharp. The strongest peak of energy loss can lie far higher. Over 8 eV ε₁ often grazes zero, so the plasmon can be many eV wide, and another zero could have counted. Its energy hasn't been tested against measurement."], "values": {"unscreened_plasma_energy_of_free_electrons_eV": 6.26, "polarisation_of_plasmon_and_onset": "none, as they are those of the mean ε", "lowest_plasmon_eV": 11.34, "interband_onset_eV": null, "reflectance_percent": {"450 nm": 28, "550 nm": 39, "633 nm": 50, "650 nm": 51}, "permittivity_at_633_nm": {"ε1": -3.4, "ε2": 7.3}, "dip_in_reflectance": {"wavelength_nm": 440, "reflectance_percent": 28}, "interband_ε2": {"0.5 eV": 21, "0.75 eV": 17, "1 eV": 17, "1.25 eV": 8.7, "1.5 eV": 5.6, "2 eV": 6.7, "3 eV": 6.5, "5 eV": 13}, "plasmonic_quality_−ε1/ε2_at_633_nm": 0.47, "colour_CIELAB": {"L*": 69, "a*": 6, "b*": 14, "C*": 16}, "sunlight_absorbed_by_an_opaque_piece_percent": 39, "daylight_through_a_10_nm_film_percent": 52, "width_of_hyperbolic_range_eV": 0.0, "absorption_of_a_small_sphere_in_water_um2_per_um3": {"400 to 700 nm": 27, "700 to 1350 nm": 7.7}, "mean_interband_ε2_from_800_to_2500_nm": 13}, "structure": {"cell": {"a": 3.235, "c": 9.816}, "sites": [["Sc", "1a", 0, 0, 0], ["Sc", "2g", 0, 0, 0.3438], ["Ni", "1d", 0.5, 0.5, 0.5], ["Pd", "2h", 0.5, 0.5, 0.1701]], "relaxed_in": "r²SCAN", "starting_structure": "a calculated one from the Alexandria database"}, "ground_state": {"method": "r²SCAN", "program": "dft", "energy_above_hull_meV_per_atom": 4, "magnetic_order": "none"}, "notes_on_the_results": {"notes": ["The free electrons' plasma energy is 6.26 eV (6.3 across c and 6.2 along c). The mean ε₁ first rises through zero at 2.39 eV, but with an ε₂ of 6.2 that is too damped to count as a plasmon. The lowest zero that is sharp, or has little loss, is the plasmon at 11.34 eV.", "Up to 8 eV, the mean ε₂ of the transitions between bands has a local peak of 13 at 4.9 eV. It is already over 1 at 0.3 eV, the lowest energy that is looked at, so no onset is given. A clear window, in which it stays under 1 just above the plasmon, is looked for only where the plasmon lies under 5 eV.", "Between 0.5 and 5 eV, a small sphere of it in water absorbs with its most prominent peak at 2.14 eV, where its cross-section for each volume is 32 μm² per μm³ and ε is −2.3 + 6.3i for the polarisation that absorbs most. By 5 eV that cross-section has risen further, to 40. The sphere's plasmon needs ε₁ near −3.5 and a small ε₂.", "From 4.74 eV to 4.97 eV, ε₁ is negative for one polarisation and positive for another. But to count as hyperbolic it has to be larger in size than ε₂ in both, and no such range is 0.05 eV wide. Within that stretch it comes nearest at 4.89 eV, where ε is −1.8 + 13i across c and 2.1 + 14i along c."]}, "run_times": {"this_property": ["r²SCAN single point with independent-particle optics (6 atoms, 588 k-points, 61 empty bands, k·p interpolation between the k-points): 20 min on 4 vCPUs (AMD EPYC)."]}}